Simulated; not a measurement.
{"formula": "Li2GaH5", "space_group": "I4_1/amd", "property": "effective masses", "method": {"name": "r²SCAN without spin–orbit coupling or phonons, as the bare bands' conductivity masses, averaged over each edge's carriers at 300 K", "program": "The DFT code and BoltzTraP2 26.3.1", "known_error": "In our tests against HSE06 with spin–orbit coupling, r²SCAN's mean masses were 8% off for the electrons of 12 semiconductors and 13% off for the holes of nine, which were mostly too light."}, "notes": ["A carrier's mass is the harmonic mean over directions.", "The distance to the next band is the least at one k-point, among the states within 0.1 eV of the edge.", "Coordinates of k are in the reciprocal axes of the conventional cell.", "The remaining notes are on the crystal's structure and ground state.", "The gap in r²SCAN is typically 20 to 30% too narrow, by our tests."], "values": {"electron_mass_mₑ": 0.62, "electron_masses_by_direction_mₑ": {"in the ab plane": 0.55, "along c": 0.8}, "electron_density_of_states_mass_mₑ": 0.62, "effective_density_of_conduction_states_at_300_K_per_cm3": 1.2e+19, "conduction_bottom_at": "Γ", "distance_to_the_next_conduction_band_eV": 0.78, "hole_mass_mₑ": 2.0, "hole_masses_by_direction_mₑ": {"in the ab plane": 1.4, "along c": 8.7}, "hole_density_of_states_mass_mₑ": 6.8, "effective_density_of_valence_states_at_300_K_per_cm3": 4.5e+20, "valence_top_at": "zone-boundary point k = (0.5, 0, 0.5)", "distance_to_the_next_valence_band_eV": 0.39}, "structure": {"origin_choice": 2, "cell": {"a": 5.344, "c": 11.648}, "sites": [["Li", "8c", 0, 0, 0], ["Ga", "4b", 0, 0.25, 0.375], ["H", "4a", 0, 0.75, 0.125], ["H", "16h", 0, 0.0075, 0.2974]], "relaxed_in": "r²SCAN", "starting_structure": "a calculated one from the Alexandria database"}, "ground_state": {"method": "r²SCAN", "program": "dft", "energy_above_hull_meV_per_atom": 31, "magnetic_order": "none"}, "run_times": {"this_property": ["r²SCAN single point with band energies (16 atoms, 75 k-points, bands at 46 k-points): 6 s on 4 vCPUs (Intel Xeon).", "r²SCAN single point with band energies, 4 runs (16 atoms, 75 k-points): from 7 s (bands at 320 k-points) to 12 s (bands at 264 k-points) on 16 vCPUs (Intel Xeon), summing to 36 s.", "BoltzTraP2, band interpolation and Boltzmann transport (16 atoms, 4 bands, 528 irreducible k-points): 6 s on 4 vCPUs (Intel Xeon).", "Together these used 10 vCPU-minutes."]}}